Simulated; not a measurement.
{"series": "Responses to fields and strains: Hf0.5Zr0.5O2 with 2 Sc on cation sites and 1 anion vacancy, in a cell of 32 formula units, as a (001) film", "what_changes": "the strain", "about": "These values are gathered from the members' own records, and the series may have further members that aren't given here. A pair of members is compared in the methods that have both. The methods disagree on it if two put it in opposite orders, each by more than any stated margin, and it's otherwise too close to tell if one is within that margin. Signs are counted likewise. A percentage is null where the mean size is within the margin. Agreement between methods doesn't show that they're right.", "quantities": [{"quantity": "the polar phase's static permittivity normal to the film", "methods_and_checks": ["DFT, for one domain at 0 K, from structures that the learned potential PET-MAD proposed. Each functional has its own relaxations. Against measurements, the static permittivity of stress-free cells in r²SCAN+rVV10 had errors of −31 to +145% (8 values) in HfO2 and its alloys and −11 to +27% (6 values) in ZrO2 and its alloys."], "members": [{"member": "-3%", "r²SCAN+rVV10": 24.0, "r²SCAN": 24.2, "PBEsol": 24.8, "LDA": 24.2}, {"member": "-2%", "r²SCAN+rVV10": 23.8, "r²SCAN": 24.2, "PBEsol": 24.7, "LDA": 23.8}, {"member": "-1%", "r²SCAN+rVV10": 23.9, "r²SCAN": 24.4, "PBEsol": 24.8, "LDA": 23.6}, {"member": "0%", "r²SCAN+rVV10": 24.3, "r²SCAN": 25.0, "PBEsol": 25.2, "LDA": 23.7}, {"member": "1%", "r²SCAN+rVV10": 24.9, "r²SCAN": 25.8, "PBEsol": 25.9, "LDA": 24.2}, {"member": "2%", "r²SCAN+rVV10": 25.9, "r²SCAN": 27.0, "PBEsol": 27.0, "LDA": 24.9}, {"member": "3%", "r²SCAN+rVV10": 27.3, "r²SCAN": 29.1, "PBEsol": 28.5, "LDA": 26.0}], "agreement": {"margin": 0.3, "all methods": {"on_each_member's_sign": {"agree": 7, "disagree": 0}, "on_each_pair's_order": {"agree": 14, "disagree": 1, "too_close_to_tell": 6}}, "r²SCAN against r²SCAN+rVV10": {"on_each_member's_sign": {"agree": 7, "disagree": 0}, "on_each_pair's_order": {"agree": 17, "disagree": 0, "too_close_to_tell": 4}, "mean_difference": 0.8, "mean_absolute_difference_as_percent_of_the_mean_size": 3.2, "mean_absolute_difference_in_changes_between_members_as_percent_of_their_mean_size": 42.9}, "PBEsol against r²SCAN+rVV10": {"on_each_member's_sign": {"agree": 7, "disagree": 0}, "on_each_pair's_order": {"agree": 17, "disagree": 0, "too_close_to_tell": 4}, "mean_difference": 0.971, "mean_absolute_difference_as_percent_of_the_mean_size": 3.9, "mean_absolute_difference_in_changes_between_members_as_percent_of_their_mean_size": 11.0}, "LDA against r²SCAN+rVV10": {"on_each_member's_sign": {"agree": 7, "disagree": 0}, "on_each_pair's_order": {"agree": 14, "disagree": 0, "too_close_to_tell": 7}, "mean_difference": -0.529, "mean_absolute_difference_as_percent_of_the_mean_size": 2.4, "mean_absolute_difference_in_changes_between_members_as_percent_of_their_mean_size": 44.8}}}, {"quantity": "the polar phase's e33, in C/m²", "methods_and_checks": ["DFT, for one domain at 0 K, from structures that the learned potential PET-MAD proposed. Each functional has its own relaxations. Signs are for an axis along the polarisation, as counted from the fluorite structure. This quantity wasn't checked against measurements in HfO2 or ZrO2."], "members": [{"member": "-3%", "r²SCAN+rVV10": -0.34, "r²SCAN": -0.15, "PBEsol": -0.28, "LDA": -0.49}, {"member": "-2%", "r²SCAN+rVV10": -0.7, "r²SCAN": -0.52, "PBEsol": -0.64, "LDA": -0.85}, {"member": "-1%", "r²SCAN+rVV10": -1.02, "r²SCAN": -0.85, "PBEsol": -0.96, "LDA": -1.15}, {"member": "0%", "r²SCAN+rVV10": -1.31, "r²SCAN": -1.18, "PBEsol": -1.26, "LDA": -1.43}, {"member": "1%", "r²SCAN+rVV10": -1.61, "r²SCAN": -1.51, "PBEsol": -1.56, "LDA": -1.69}, {"member": "2%", "r²SCAN+rVV10": -1.93, "r²SCAN": -1.88, "PBEsol": -1.88, "LDA": -1.97}, {"member": "3%", "r²SCAN+rVV10": -2.29, "r²SCAN": -2.42, "PBEsol": -2.27, "LDA": -2.28}], "agreement": {"margin": 0.015, "all methods": {"on_each_member's_sign": {"agree": 7, "disagree": 0}, "on_each_pair's_order": {"agree": 21, "disagree": 0}}, "r²SCAN against r²SCAN+rVV10": {"on_each_member's_sign": {"agree": 7, "disagree": 0}, "on_each_pair's_order": {"agree": 21, "disagree": 0}, "mean_difference": 0.0986, "mean_absolute_difference_as_percent_of_the_mean_size": 10.3, "mean_absolute_difference_in_changes_between_members_as_percent_of_their_mean_size": 14.5}, "PBEsol against r²SCAN+rVV10": {"on_each_member's_sign": {"agree": 7, "disagree": 0}, "on_each_pair's_order": {"agree": 21, "disagree": 0}, "mean_difference": 0.05, "mean_absolute_difference_as_percent_of_the_mean_size": 3.8, "mean_absolute_difference_in_changes_between_members_as_percent_of_their_mean_size": 1.7}, "LDA against r²SCAN+rVV10": {"on_each_member's_sign": {"agree": 7, "disagree": 0}, "on_each_pair's_order": {"agree": 21, "disagree": 0}, "mean_difference": -0.0943, "mean_absolute_difference_as_percent_of_the_mean_size": 7.4, "mean_absolute_difference_in_changes_between_members_as_percent_of_their_mean_size": 8.4}}}, {"quantity": "the polar phase's d33 with its plane clamped, in pm/V", "methods_and_checks": ["DFT, for one domain at 0 K, from structures that the learned potential PET-MAD proposed. Each functional has its own relaxations. Signs are for an axis along the polarisation, as counted from the fluorite structure. This quantity wasn't checked against measurements in HfO2 or ZrO2."], "members": [{"member": "-3%", "r²SCAN+rVV10": -0.79, "r²SCAN": -0.34, "PBEsol": -0.68, "LDA": -1.1}, {"member": "-2%", "r²SCAN+rVV10": -1.66, "r²SCAN": -1.22, "PBEsol": -1.58, "LDA": -1.99}, {"member": "-1%", "r²SCAN+rVV10": -2.49, "r²SCAN": -2.08, "PBEsol": -2.44, "LDA": -2.82}, {"member": "0%", "r²SCAN+rVV10": -3.36, "r²SCAN": -2.99, "PBEsol": -3.34, "LDA": -3.66}, {"member": "1%", "r²SCAN+rVV10": -4.31, "r²SCAN": -4.02, "PBEsol": -4.34, "LDA": -4.57}, {"member": "2%", "r²SCAN+rVV10": -5.42, "r²SCAN": -5.28, "PBEsol": -5.52, "LDA": -5.59}, {"member": "3%", "note": "Its own record lists a doubt. The polar phase's softest strain has a modulus of 47 GPa in r²SCAN+rVV10, 29 GPa in r²SCAN, 43 GPa in PBEsol and 60 GPa in LDA, so the constants d that involve it are uncertain.", "r²SCAN+rVV10": -6.82, "r²SCAN": -7.35, "PBEsol": -7.06, "LDA": -6.82}], "agreement": {"margin": 0.05, "all methods": {"on_each_member's_sign": {"agree": 7, "disagree": 0}, "on_each_pair's_order": {"agree": 21, "disagree": 0}}, "r²SCAN against r²SCAN+rVV10": {"on_each_member's_sign": {"agree": 7, "disagree": 0}, "on_each_pair's_order": {"agree": 21, "disagree": 0}, "mean_difference": 0.224, "mean_absolute_difference_as_percent_of_the_mean_size": 10.6, "mean_absolute_difference_in_changes_between_members_as_percent_of_their_mean_size": 13.3}, "PBEsol against r²SCAN+rVV10": {"on_each_member's_sign": {"agree": 7, "disagree": 0}, "on_each_pair's_order": {"agree": 21, "disagree": 0}, "mean_difference": -0.0157, "mean_absolute_difference_as_percent_of_the_mean_size": 2.5, "mean_absolute_difference_in_changes_between_members_as_percent_of_their_mean_size": 5.4}, "LDA against r²SCAN+rVV10": {"on_each_member's_sign": {"agree": 7, "disagree": 0}, "on_each_pair's_order": {"agree": 21, "disagree": 0}, "mean_difference": -0.243, "mean_absolute_difference_as_percent_of_the_mean_size": 6.8, "mean_absolute_difference_in_changes_between_members_as_percent_of_their_mean_size": 5.0}}}, {"quantity": "the monoclinic phase's static permittivity normal to the film, with its long axis (when stress-free) along the film's normal and its twofold axis in the film's plane", "methods_and_checks": ["DFT, for one domain at 0 K, from structures that the learned potential PET-MAD proposed. Each functional has its own relaxations. Against measurements, the static permittivity of stress-free cells in r²SCAN+rVV10 had errors of −31 to +145% (8 values) in HfO2 and its alloys and −11 to +27% (6 values) in ZrO2 and its alloys."], "members": [{"member": "-3%", "r²SCAN+rVV10": 15.1, "r²SCAN": 15.4, "PBEsol": 15.7, "LDA": 15.0}, {"member": "-2%", "r²SCAN+rVV10": 15.2, "r²SCAN": 15.5, "PBEsol": 15.8, "LDA": 15.0}, {"member": "-1%", "r²SCAN+rVV10": 15.3, "r²SCAN": 15.6, "PBEsol": 16.0, "LDA": 15.1}, {"member": "0%", "r²SCAN+rVV10": 15.5, "r²SCAN": 15.9, "PBEsol": 16.2, "LDA": 15.3}, {"member": "1%", "r²SCAN+rVV10": 15.8, "r²SCAN": 16.3, "PBEsol": 16.6, "LDA": 15.6}], "agreement": {"margin": 0.2, "all methods": {"on_each_member's_sign": {"agree": 5, "disagree": 0}, "on_each_pair's_order": {"agree": 6, "disagree": 0, "too_close_to_tell": 4}}, "r²SCAN against r²SCAN+rVV10": {"on_each_member's_sign": {"agree": 5, "disagree": 0}, "on_each_pair's_order": {"agree": 6, "disagree": 0, "too_close_to_tell": 4}, "mean_difference": 0.36, "mean_absolute_difference_as_percent_of_the_mean_size": 2.3, "mean_absolute_difference_in_changes_between_members_as_percent_of_their_mean_size": 29.4}, "PBEsol against r²SCAN+rVV10": {"on_each_member's_sign": {"agree": 5, "disagree": 0}, "on_each_pair's_order": {"agree": 6, "disagree": 0, "too_close_to_tell": 4}, "mean_difference": 0.68, "mean_absolute_difference_as_percent_of_the_mean_size": 4.4, "mean_absolute_difference_in_changes_between_members_as_percent_of_their_mean_size": 29.4}, "LDA against r²SCAN+rVV10": {"on_each_member's_sign": {"agree": 5, "disagree": 0}, "on_each_pair's_order": {"agree": 6, "disagree": 0, "too_close_to_tell": 4}, "mean_difference": -0.18, "mean_absolute_difference_as_percent_of_the_mean_size": 1.2, "mean_absolute_difference_in_changes_between_members_as_percent_of_their_mean_size": 11.8}}}, {"quantity": "the tetragonal phase's static permittivity normal to the film, with its fourfold axis in the film's plane", "methods_and_checks": ["DFT, for one domain at 0 K, from structures that the learned potential PET-MAD proposed. Each functional has its own relaxations. Against measurements, the static permittivity of stress-free cells in r²SCAN+rVV10 had errors of −31 to +145% (8 values) in HfO2 and its alloys and −11 to +27% (6 values) in ZrO2 and its alloys."], "members": [{"member": "-2%", "r²SCAN+rVV10": 54.5, "r²SCAN": 63.5, "PBEsol": 59.3, "LDA": 47.3}, {"member": "-1%", "r²SCAN+rVV10": 64.3, "r²SCAN": 75.8, "PBEsol": 69.8, "LDA": 54.9}, {"member": "0%", "note": "Its own record lists a doubt. The tetragonal phase's ions don't respond linearly to fields of ±1 MV/cm in r²SCAN+rVV10, so its linear values may hold only for much smaller ones.", "r²SCAN+rVV10": 78.8, "r²SCAN": 181.2, "PBEsol": 85.8, "LDA": 63.0}], "agreement": {"margin": 0.6, "all methods": {"on_each_member's_sign": {"agree": 3, "disagree": 0}, "on_each_pair's_order": {"agree": 3, "disagree": 0}}, "r²SCAN against r²SCAN+rVV10": {"on_each_member's_sign": {"agree": 3, "disagree": 0}, "on_each_pair's_order": {"agree": 3, "disagree": 0}, "mean_difference": 41.0, "mean_absolute_difference_as_percent_of_the_mean_size": 62.2, "mean_absolute_difference_in_changes_between_members_as_percent_of_their_mean_size": 384.4}, "PBEsol against r²SCAN+rVV10": {"on_each_member's_sign": {"agree": 3, "disagree": 0}, "on_each_pair's_order": {"agree": 3, "disagree": 0}, "mean_difference": 5.77, "mean_absolute_difference_as_percent_of_the_mean_size": 8.8, "mean_absolute_difference_in_changes_between_members_as_percent_of_their_mean_size": 9.1}, "LDA against r²SCAN+rVV10": {"on_each_member's_sign": {"agree": 3, "disagree": 0}, "on_each_pair's_order": {"agree": 3, "disagree": 0}, "mean_difference": -10.8, "mean_absolute_difference_as_percent_of_the_mean_size": 16.4, "mean_absolute_difference_in_changes_between_members_as_percent_of_their_mean_size": 35.4}}}, {"quantity": "the monoclinic phase's static permittivity normal to the film, with its long axis (when stress-free) in the film's plane and its twofold axis in the film's plane", "methods_and_checks": ["DFT, for one domain at 0 K, from structures that the learned potential PET-MAD proposed. Each functional has its own relaxations. Against measurements, the static permittivity of stress-free cells in r²SCAN+rVV10 had errors of −31 to +145% (8 values) in HfO2 and its alloys and −11 to +27% (6 values) in ZrO2 and its alloys."], "members": [{"member": "2%", "r²SCAN+rVV10": 20.3, "r²SCAN": 20.7, "PBEsol": 21.4, "LDA": 20.3}, {"member": "3%", "r²SCAN+rVV10": 20.3, "r²SCAN": 20.7, "PBEsol": 21.4, "LDA": 20.3}], "agreement": {"margin": 0.2, "all methods": {"on_each_member's_sign": {"agree": 2, "disagree": 0}, "on_each_pair's_order": {"agree": 0, "disagree": 0, "too_close_to_tell": 1}}, "r²SCAN against r²SCAN+rVV10": {"on_each_member's_sign": {"agree": 2, "disagree": 0}, "on_each_pair's_order": {"agree": 0, "disagree": 0, "too_close_to_tell": 1}, "mean_difference": 0.4, "mean_absolute_difference_as_percent_of_the_mean_size": 2.0, "mean_absolute_difference_in_changes_between_members_as_percent_of_their_mean_size": null}, "PBEsol against r²SCAN+rVV10": {"on_each_member's_sign": {"agree": 2, "disagree": 0}, "on_each_pair's_order": {"agree": 0, "disagree": 0, "too_close_to_tell": 1}, "mean_difference": 1.1, "mean_absolute_difference_as_percent_of_the_mean_size": 5.4, "mean_absolute_difference_in_changes_between_members_as_percent_of_their_mean_size": null}, "LDA against r²SCAN+rVV10": {"on_each_member's_sign": {"agree": 2, "disagree": 0}, "on_each_pair's_order": {"agree": 0, "disagree": 0, "too_close_to_tell": 1}, "mean_difference": 0.0, "mean_absolute_difference_as_percent_of_the_mean_size": 0.0, "mean_absolute_difference_in_changes_between_members_as_percent_of_their_mean_size": null}}}]}